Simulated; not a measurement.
{"formula": "TiPd3", "space_group": "P6_3/mmc", "property": "relaxed structure and ground state", "method": {"name": "SCAN", "program": "VASP 6.6.1", "in_general": "The crystal is relaxed with density functional theory in VASP, a plane-wave PAW code, using SCAN, a meta-GGA functional, with spin. DFT starts from a learned potential's guess (PET-MAD or PET-OMat) where that lies near the starting structure, and from the starting structure too where the guess goes far. A few collinear magnetic orders are tried wherever a moment survives, and the relaxation keeps the starting symmetry unless such an order lowers it. All this is at 0 K, for perfectly ordered crystals, without zero-point energy, spin–orbit coupling, a Hubbard U or long-range dispersion forces. VASP gives the energies, forces and stresses, and our own optimiser moves the atoms and the cell, with the stress corrected for the finite cutoff."}, "structure": {"cell": {"a": 5.485, "c": 8.95}, "sites": [["Ti", "2a", 0, 0, 0], ["Ti", "2c", "1/3", "2/3", 0.25], ["Pd", "6g", 0.5, 0, 0], ["Pd", "6h", 0.8335, 0.667, 0.25]], "relaxed_in": "SCAN", "starting_structure": "a calculated one from the Materials Project", "before_relaxation": {"space_group": "P6_3/mmc", "cell": {"a": 5.514, "c": 8.99}, "sites": [["Ti", "2a", 0, 0, 0], ["Ti", "2c", "1/3", "2/3", 0.25], ["Pd", "6g", 0.5, 0, 0], ["Pd", "6h", 0.8335, 0.667, 0.25]]}}, "values": {"volume_Å3_per_atom": 14.57, "density_g_per_cm3": 10.46, "formation_energy_eV_per_atom": -0.702, "band_gap_eV": 0.0, "magnetic_order": "none"}, "notes_on_the_results": {"notes": ["Relaxed TiPd₃: space group P6_3/mmc, 16 atoms in the primitive cell, 14.57 Å³ per atom, 10.46 g/cm³", "Neighbours: Ti1 has 12 Pd at 2.74 Å [cuboctahedron]. Ti2 has 12 Pd at 2.74 Å [anticuboctahedron]. Pd1 has 4 Ti at 2.74 Å and 8 Pd at 2.74 Å [cuboctahedron]. Pd2 has 8 Pd (6 at 2.74 and 2 at 2.75 Å) and 4 Ti at 2.74 Å [anticuboctahedron]. The shortest Ti–Ti distance is 3.88 Å.", "Formation energy: −0.702 eV per atom, from ω-Ti (space group P6/mmm, ferrimagnetic in SCAN, unlike the real metal; SCAN puts this form 27 meV per atom lower than hcp Ti) and fcc Pd (space group Fm-3m, ferromagnetic in SCAN, unlike the real metal).", "Magnetism: no moments. No lower state came from starting with parallel spins.", "Band gap (SCAN): none, as the valence and conduction bands overlap, by at least 0.66 eV. The density of states at the Fermi level, averaged over about 0.1 eV, is 0.27 per eV per atom."]}, "run_times": {"this_calculation": ["VASP, SCAN single point, 3 runs (16 atoms, light settings): from 10 min (144 k-points) to 18 min (144 k-points, spin-polarised) on 4 vCPUs, summing to 43 min.", "VASP, SCAN single point (16 atoms, 245 k-points): 8.7 min on 16 vCPUs (Intel Xeon).", "The learned potential PET-OMat, finite-difference Hessian to precondition DFT's relaxation, 2 runs (16 atoms): 9 to 11 s each on 4 vCPUs.", "VASP, SCAN relaxation, 2 runs (16 atoms, 3 steps): 11 min (144 k-points) and 59 min (245 k-points) on 16 vCPUs.", "VASP, SCAN single point with band energies (16 atoms, 245 k-points, bands at 235 k-points): 72 min on 16 vCPUs (AMD EPYC).", "Together these used 43 vCPU-hours."]}}